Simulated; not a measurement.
{"material": "amorphous SiO₂/largely crystalline HfO₂ with an oxide layer of 75% Mg and 25% Ta", "family": "dipole layers between amorphous silica and largely crystalline hafnia", "design": {"dopant": "Mg", "codopant": "Ta", "share": 25}, "added_cations_1e14_per_cm2": {"Mg": 5.44, "Ta": 1.81}, "method": "Learned potentials made this structure. NEP89 quenched the two films, and PET-MAD relaxed them, and then, with every mass set to 25 u, melted the middle of the stack at 5000 K, held it at 3200 K for 4.5 ps, cooled it to 1400 K in 9 ps and then to 100 K, and relaxed it. r²SCAN at 500 eV (PAW, Γ point, dipole correction) then relaxed it for up to 12 steps, towards 0.12 eV/Å. Atoms tagged 0 stayed where the potentials put them, and those tagged 2 moved as one body. The undoped stacks' and crystalline oxides' values were calculated beforehand in the DFT code, with the same PAW files. A threshold shift is the vacuum step of a blank, which is the same stack with a layer of HfO₂, less this stack's.", "check_against_measurements": "This method missed its check: for six elements, differences between mean shifts were 0.32 V off, where 0.25 was allowed and predicting no change gives 0.44. That supports a large change's direction, and not its size. The other quantities are unchecked.", "limits": "There is no silicon channel, gate metal or fixed charge, and the layer was put at the interface by hand. The potentials have no explicit long-range electrostatics. PET-MAD's energies favour large dipoles more than r²SCAN's do, so it probably exaggerates differences between layers. The slab's free faces can set its gap. The melt's height is fixed by an assumed volume for each oxide, which the added thickness mostly repeats.", "note": "This is one small glass. Its step scatters from glass to glass by 0.6 to 1.2 V, depending on the layer, so only the mean of many is a prediction. A state's shares are as the DFT code divides it among the atoms, and another division would give other shares.", "zero_of_the_shifts": "The blank only adds HfO₂ to HfO₂, which should shift nothing, yet its vacuum step lies 0.26 ± 0.05 V from that of the stack with no layer, for an unknown cause. So the zero of these shifts is unsure by about that much, and those from the blank were mostly more negative than the measured ones.", "threshold_shift_of_all_cells_V": {"mean": -0.267, "standard_error": 0.081, "cells": 128, "mean_from_the_stack_with_no_layer": -0.003}, "r2SCAN": {"vacuum_step_hafnia_less_silica_eV": -0.951, "slab_gap_eV": 4.302, "highest_filled_state_shares": {"O": 0.94, "Si": 0.0, "Hf": 0.04, "Ta": 0.02, "Mg": 0.0}, "lowest_empty_state_shares": {"O": 0.39, "Si": 0.01, "Hf": 0.36, "Ta": 0.24, "Mg": 0.01}, "threshold_shift_V": 0.204, "largest_force_left_eV_per_angstrom": 0.415, "dopants": {"Mg": {"effective_coordination_number": 4.02, "oxygen_bond_angstrom": 1.972, "share_of_its_oxygens_on_Si": 0.6, "share_of_its_oxygens_on_Hf": 0.5}, "Ta": {"effective_coordination_number": 4.6, "oxygen_bond_angstrom": 1.913, "share_of_its_oxygens_on_Si": 0.4, "share_of_its_oxygens_on_Hf": 0.6}}, "Si_O_Si_bridges": 41, "oxygens_on_one_Si": 14, "O_O_bonds": 0}, "structure_from_the_learned_potentials": {"cell_angstrom": [10.5, 10.5, 28.0], "elements": "O Si Si O Si Si O O O O O O O O Si Si O Si O O Si O Si O O O O O O O O O Si Si Si Si O Si O O O O O O O O O Si Si Si O O Si O Si Si Si O O Si O Si O O O O O O O O Si O O O O Hf O Hf Hf O O Hf O O Hf O O O O O O O O O Hf O O O O Hf Hf O Hf Hf Hf O O Hf O Hf O O Hf Hf Hf O Hf O Hf Hf O Hf O O O O O O O O O O O O Hf O O Hf O O Hf Hf O O O O Ta Ta O O O O O O Mg O O O Mg Mg Mg Mg Mg", "tags": "0011110101001001111010101000011110000011100111111000010001011110000010012121122121112112222211121212122112222122222112121111111221211112222112121111111111111111111", "positions_angstrom": [[3.792, 8.636, 7.453], [7.759, 6.128, 5.72], [9.91, 3.144, 9.171], [5.215, 8.132, 9.827], [10.225, 8.787, 8.555], [1.46, 9.957, 11.014], [2.529, 9.743, 5.524], [3.692, 4.886, 9.49], [0.84, 8.974, 7.327], [9.777, 7.225, 8.928], [9.82, 1.981, 7.856], [0.315, 0.647, 5.836], [0.376, 9.419, 9.917], [5.934, 2.507, 5.43], [5.158, 8.145, 8.194], [6.836, 0.628, 13.922], [7.598, 3.653, 11.966], [3.135, 1.071, 8.93], [4.316, 1.42, 15.993], [5.305, 6.587, 7.812], [1.801, 4.53, 12.953], [7.894, 6.068, 7.331], [4.562, 5.39, 13.101], [7.062, 10.428, 5.384], [6.101, 3.1, 9.787], [6.581, 5.103, 5.272], [7.075, 1.338, 7.582], [5.059, 8.904, 5.147], [7.426, 7.683, 5.311], [1.811, 8.712, 11.991], [0.714, 0.644, 11.884], [6.634, 0.56, 9.878], [6.324, 4.119, 11.075], [0.003, 4.905, 5.859], [1.467, 10.311, 6.609], [2.9, 5.617, 5.653], [6.392, 8.9, 7.452], [5.436, 4.038, 5.737], [3.047, 2.413, 9.814], [4.436, 6.646, 12.044], [8.934, 4.496, 9.231], [0.161, 3.307, 5.706], [8.515, 2.015, 5.533], [5.123, 4.144, 12.208], [2.288, 0.211, 14.001], [9.282, 2.057, 10.174], [0.944, 3.674, 9.314], [8.026, 3.271, 13.519], [6.03, 1.685, 8.908], [7.073, 1.446, 5.963], [10.377, 5.223, 7.458], [4.625, 1.343, 8.161], [3.629, 8.592, 5.817], [6.394, 5.712, 10.568], [6.535, 8.962, 5.813], [9.963, 1.967, 6.236], [4.356, 5.309, 8.077], [2.235, 4.439, 11.415], [9.2, 5.596, 5.138], [2.44, 3.886, 9.951], [2.799, 10.434, 10.081], [5.668, 7.108, 11.07], [8.933, 9.577, 8.164], [1.372, 5.433, 5.185], [4.016, 4.548, 5.066], [2.956, 5.472, 7.279], [5.168, 4.098, 7.353], [2.117, 0.875, 7.682], [7.936, 4.573, 14.474], [3.246, 7.139, 5.245], [9.157, 5.873, 8.311], [9.449, 2.506, 13.391], [4.314, 7.471, 22.934], [9.558, 3.666, 17.356], [0.816, 10.285, 22.889], [6.285, 5.281, 18.755], [4.333, 9.214, 19.295], [0.816, 3.665, 21.399], [4.316, 8.917, 21.412], [7.739, 3.736, 19.223], [6.068, 5.08, 20.917], [2.434, 5.073, 18.724], [9.942, 8.866, 16.98], [0.89, 0.964, 18.841], [4.315, 3.664, 21.401], [8.549, 5.893, 16.877], [9.168, 1.113, 17.594], [6.068, 10.33, 20.927], [0.815, 5.031, 22.874], [7.813, 10.285, 22.888], [7.818, 5.032, 22.874], [2.566, 5.079, 20.918], [7.682, 0.34, 12.549], [6.913, 2.24, 14.195], [2.707, 10.325, 18.874], [7.813, 2.227, 22.93], [7.382, 10.326, 15.222], [7.813, 7.472, 22.933], [4.395, 8.392, 15.103], [6.065, 6.327, 22.504], [0.938, 7.578, 13.396], [4.314, 2.225, 22.932], [0.816, 8.919, 21.414], [0.676, 2.5, 17.636], [4.527, 2.591, 17.521], [2.566, 2.55, 21.117], [9.566, 7.804, 21.122], [7.816, 8.918, 21.413], [9.564, 10.331, 20.932], [7.776, 2.552, 17.593], [6.065, 7.804, 21.121], [2.565, 10.331, 20.93], [9.565, 6.326, 22.504], [9.564, 1.084, 22.513], [2.565, 6.327, 22.504], [0.962, 8.945, 19.173], [9.456, 5.279, 18.713], [0.816, 2.227, 22.929], [9.68, 10.051, 18.724], [6.065, 1.08, 22.511], [2.976, 6.605, 17.525], [1.355, 7.901, 17.229], [1.481, 7.599, 15.285], [2.57, 9.61, 16.939], [6.244, 1.414, 18.065], [0.624, 6.305, 18.335], [6.289, 3.88, 17.016], [9.564, 2.552, 21.119], [4.32, 10.283, 22.886], [7.431, 7.602, 15.016], [4.316, 5.031, 22.874], [4.392, 4.314, 19.103], [7.84, 6.324, 19.27], [0.759, 3.917, 19.285], [8.974, 9.112, 15.203], [9.566, 5.079, 20.917], [6.064, 2.552, 21.118], [7.814, 3.666, 21.4], [2.566, 7.805, 21.122], [3.711, 1.478, 18.856], [3.704, 10.224, 15.22], [2.565, 1.082, 22.512], [5.824, 6.356, 17.068], [0.816, 7.471, 22.933], [5.426, 5.886, 14.392], [9.635, 8.084, 13.648], [7.179, 5.881, 15.69], [0.806, 1.374, 14.026], [2.526, 3.564, 17.396], [5.385, 10.406, 13.603], [6.489, 8.132, 12.0], [7.884, 9.393, 19.232], [0.986, 1.823, 15.817], [0.677, 5.656, 13.069], [5.892, 8.273, 13.909], [1.542, 3.059, 13.471], [9.993, 0.082, 14.397], [3.113, 5.129, 13.763], [6.07, 10.178, 18.998], [4.184, 6.721, 15.988], [6.352, 9.984, 11.424], [8.505, 0.702, 8.894], [9.298, 1.224, 11.89]]}, "structure_after_r2SCAN": {"cell_angstrom": [10.5, 10.5, 28.0], "elements": "O Si Si O Si Si O O O O O O O O Si Si O Si O O Si O Si O O O O O O O O O Si Si Si Si O Si O O O O O O O O O Si Si Si O O Si O Si Si Si O O Si O Si O O O O O O O O Si O O O O Hf O Hf Hf O O Hf O O Hf O O O O O O O O O Hf O O O O Hf Hf O Hf Hf Hf O O Hf O Hf O O Hf Hf Hf O Hf O Hf Hf O Hf O O O O O O O O O O O O Hf O O Hf O O Hf Hf O O O O Ta Ta O O O O O O Mg O O O Mg Mg Mg Mg Mg", "tags": "0011110101001001111010101000011110000011100111111000010001011110000010012121122121112112222211121212122112222122222112121111111221211112222112121111111111111111111", "positions_angstrom": [[3.792, 8.636, 7.453], [7.759, 6.128, 5.72], [9.98, 3.145, 9.143], [5.315, 8.106, 9.828], [10.283, 8.767, 8.601], [1.783, 9.724, 10.915], [2.529, 9.743, 5.524], [3.733, 4.822, 9.48], [0.84, 8.974, 7.327], [9.783, 7.214, 8.927], [9.82, 1.981, 7.856], [0.315, 0.647, 5.836], [0.567, 9.274, 9.934], [5.934, 2.507, 5.43], [5.158, 8.145, 8.194], [7.302, 0.588, 13.651], [7.837, 3.586, 11.814], [3.172, 1.04, 8.906], [4.953, 1.424, 15.663], [5.305, 6.587, 7.812], [2.064, 4.399, 12.956], [7.894, 6.068, 7.331], [4.893, 5.332, 13.076], [7.062, 10.428, 5.384], [6.207, 3.124, 9.7], [6.581, 5.103, 5.272], [7.075, 1.338, 7.582], [5.059, 8.904, 5.147], [7.426, 7.683, 5.311], [2.263, 8.446, 11.764], [1.141, 0.436, 11.832], [6.621, 0.58, 9.852], [6.546, 4.101, 10.987], [0.003, 4.905, 5.859], [1.467, 10.311, 6.609], [2.9, 5.617, 5.653], [6.392, 8.9, 7.452], [5.436, 4.038, 5.737], [3.019, 2.332, 9.86], [4.746, 6.618, 12.064], [8.972, 4.477, 9.224], [0.161, 3.307, 5.706], [8.515, 2.015, 5.533], [5.367, 4.09, 12.133], [2.709, -0.117, 13.823], [9.459, 2.035, 10.169], [1.013, 3.679, 9.208], [8.529, 3.206, 13.257], [6.038, 1.696, 8.881], [7.073, 1.446, 5.963], [10.377, 5.223, 7.458], [4.625, 1.343, 8.161], [3.629, 8.592, 5.817], [6.612, 5.704, 10.504], [6.535, 8.962, 5.813], [9.963, 1.967, 6.236], [4.356, 5.309, 8.077], [2.196, 4.44, 11.36], [9.2, 5.596, 5.138], [2.472, 3.842, 9.924], [3.025, 10.294, 9.952], [5.911, 7.109, 11.04], [9.003, 9.614, 8.318], [1.372, 5.433, 5.185], [4.016, 4.548, 5.066], [2.956, 5.472, 7.279], [5.168, 4.098, 7.353], [2.117, 0.875, 7.682], [8.458, 4.512, 14.195], [3.246, 7.139, 5.245], [9.157, 5.873, 8.311], [9.969, 2.535, 13.032], [5.105, 7.438, 22.668], [10.412, 3.458, 17.138], [1.607, 10.252, 22.623], [7.103, 5.256, 18.512], [5.108, 9.275, 19.014], [1.607, 3.632, 21.133], [5.107, 8.884, 21.146], [8.514, 3.663, 18.911], [6.859, 5.047, 20.651], [3.246, 5.095, 18.492], [10.653, 8.771, 16.742], [1.526, 0.932, 18.55], [5.106, 3.631, 21.135], [9.059, 5.531, 16.734], [9.588, 0.848, 17.247], [6.858, 10.297, 20.661], [1.606, 4.997, 22.608], [8.604, 10.251, 22.622], [8.609, 4.998, 22.608], [3.357, 5.046, 20.652], [8.08, 0.28, 12.258], [7.589, 2.122, 14.12], [3.44, 10.306, 18.619], [8.604, 2.194, 22.664], [7.747, 10.0, 14.77], [8.604, 7.438, 22.667], [5.211, 8.49, 14.995], [6.855, 6.293, 22.238], [1.624, 7.353, 13.33], [5.104, 2.192, 22.666], [1.607, 8.885, 21.148], [1.644, 2.515, 17.385], [5.265, 2.601, 17.17], [3.357, 2.517, 20.851], [10.357, 7.771, 20.856], [8.606, 8.884, 21.147], [10.355, 10.297, 20.666], [8.521, 2.509, 17.232], [6.855, 7.77, 20.855], [3.356, 10.298, 20.664], [10.356, 6.292, 22.238], [10.355, 1.05, 22.247], [3.356, 6.293, 22.238], [1.726, 8.914, 18.925], [10.222, 5.156, 18.477], [1.606, 2.194, 22.663], [10.392, 10.015, 18.464], [6.856, 1.046, 22.245], [3.748, 6.732, 17.481], [2.066, 7.873, 17.036], [2.422, 7.499, 15.109], [3.268, 9.592, 16.712], [6.909, 1.453, 17.786], [1.333, 6.217, 17.996], [6.978, 3.848, 16.682], [10.355, 2.518, 20.852], [5.11, 10.25, 22.62], [8.16, 7.421, 14.851], [5.107, 4.997, 22.608], [5.175, 4.27, 18.845], [8.661, 6.271, 19.083], [1.605, 3.892, 19.039], [9.559, 9.084, 15.075], [10.357, 5.046, 20.651], [6.854, 2.518, 20.852], [8.605, 3.633, 21.134], [3.357, 7.772, 20.856], [4.221, 1.566, 18.443], [4.287, 10.212, 14.979], [3.356, 1.048, 22.246], [6.483, 6.35, 16.913], [1.606, 7.438, 22.667], [5.821, 5.696, 14.367], [10.446, 8.15, 13.642], [7.725, 5.713, 15.493], [1.349, 1.179, 13.864], [3.313, 3.708, 17.013], [5.783, 10.576, 13.287], [6.812, 8.13, 11.894], [8.629, 9.312, 19.0], [1.725, 1.57, 15.649], [0.939, 5.483, 13.297], [6.739, 8.416, 13.874], [2.103, 2.87, 13.383], [10.298, 0.232, 14.311], [3.397, 5.106, 13.63], [6.862, 10.186, 18.723], [4.86, 6.841, 15.882], [6.467, 10.004, 11.381], [8.499, 0.745, 8.962], [9.774, 1.058, 11.757]]}, "run_times": ["melt and quench of 2 cells with the learned potential PET-MAD, 64 runs (163 atoms): 2,509 to 5,820 s each on 4 vCPUs (AMD EPYC, Intel Xeon).", "r²SCAN relaxation, 128 runs (163 atoms): 96 to 949 s each on 16 vCPUs (AMD EPYC, Intel Xeon).", "HSE06 single point, 4 runs (163 atoms): 372 to 1,101 s each on 16 vCPUs (AMD EPYC, Intel Xeon)."]}